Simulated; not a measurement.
{"formula": "KCeCoSe3", "space_group": "Cmcm", "property": "electric field gradients and quadrupole couplings", "method": {"name": "r²SCAN+rVV10", "program": "dft", "known_error": "These runs use the DFT code's usual PAW data, as the ground state did."}, "notes": ["The gradients are for atoms at rest. Vzz is the tensor's principal value of largest size. A coupling is the size of eQVzz/h, for the isotope's tabulated quadrupole moment Q (Stone, IAEA, INDC(NDS)-0833, 2021). A site's number counts its element's sites in the structure's order.", "Spin–orbit coupling is left out, which can move the gradients at and beside Ce. In our tests it moved some heavy elements' by next to nothing, and Bi's in Bi₂Se₃ by over half.", "The gradients are those of the magnetic state, whose order, uneven filling of the orbitals or slight distortion can give a site a gradient or an asymmetry that the structure's symmetry forbids. Where it makes a site's atoms differ, the largest is given. An NQR line leaves out the hyperfine field of that order, which would split it.", "The remaining notes are on the crystal's structure and ground state.", "r²SCAN leaves the 4f electron of trivalent Ce at the Fermi level, which can make an insulator a metal. A partly filled 4f shell has several states in r²SCAN, and a calculation can end in one that is up to 0.1 eV per atom above the lowest.", "Without a U, r²SCAN+rVV10 can turn an insulating sulfide or selenide with moments into a metal, as r²SCAN did GaV₄S₈ in our tests, though most such metals had no gap in HSE06 either.", "r²SCAN+rVV10 can give a metal moments that are too large, or that the real one lacks, and can choose the wrong order.", "r²SCAN puts the magnetic metals Cr, Fe and Co too low in energy beside many of their compounds, so this crystal's energy above the hull may be too high."], "caution": "Some of these results are doubtful; see the notes after them.", "structure": {"cell": {"a": 4.172, "b": 14.315, "c": 11.015}, "sites": [["K", "4c", 0, 0.257, 0.25], ["Ce", "4a", 0, 0, 0], ["Co", "4c", 0, 0.5333, 0.25], ["Se", "4c", 0, 0.9339, 0.25], ["Se", "8f", 0, 0.3691, 0.5724]], "relaxed_in": "r²SCAN+rVV10", "starting_structure": "a calculated one from the Alexandria database"}, "values": {"sites": {"K": {"Vzz_1e21_V_per_m2": 0.4, "asymmetry": 0.16, "isotope": "39K", "quadrupole_coupling_size_MHz": 0.579, "highest_NQR_line_MHz": 0.291}, "Ce": {"Vzz_1e21_V_per_m2": null}, "Co": {"Vzz_1e21_V_per_m2": 0.87, "asymmetry": 0.15, "Vzz_axis": "along a", "isotope": "59Co", "quadrupole_coupling_size_MHz": 8.79, "highest_NQR_line_MHz": 1.88}, "Se1": {"Vzz_1e21_V_per_m2": 10.4, "asymmetry": 0.73}, "Se2": {"Vzz_1e21_V_per_m2": 11.6, "asymmetry": 0.25}}}, "ground_state": {"method": "r²SCAN+rVV10", "program": "dft", "energy_above_hull_meV_per_atom": 36, "magnetic_order": "antiferromagnetic", "kind_of_order_is_decided_in_this_method": false}, "notes_on_the_results": {"notes": ["In 10²¹ V/m², Vzz comes out as −7.35 (asymmetry 0.41) at Ce. That isn't given as a value, since the f shell may be partly filled, and this calculation can't be relied on for which of its orbitals are filled.", "At K, Se1 and Se2, a coarser mesh of k-points may change the gradient by up to a quarter, or by 0.04 × 10²¹ V/m² where it is small.", "The remaining notes are on the crystal's structure and ground state.", "The magnetic order is undecided, since the lowest states are too close to rank with confidence."]}, "run_times": {"this_property": ["r²SCAN+rVV10 single point with electric field gradients (24 atoms, 320 k-points, spin-polarised): 5.0 min on 16 vCPUs (Intel Xeon).", "r²SCAN+rVV10 single point with electric field gradients on a coarser k-mesh as a check (24 atoms, 144 k-points, spin-polarised): 3.9 min on 16 vCPUs (Intel Xeon).", "Together these used 2.4 vCPU-hours."]}}